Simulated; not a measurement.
{"material": "amorphous Si₃₆H₃₂N₃₂ at 2.284 g/cm³", "family": "covalent amorphous films", "design": {"base": "Si", "second": "H", "second_percent": 32, "third": "N", "third_percent": 32, "fourth": null, "fourth_percent": 0, "packing": 90}, "nominal_atomic_percent": {"H": 32.0, "N": 32.0, "Si": 36.0}, "method": "One cell of this glass, which learned potentials quenched from the melt and DFT then relaxed. One cell's values scatter about the glass's. Springs hindered gas molecules from forming while it was hot, and where there is Si they also hinder any O from bonding to C or H. The density is an input. So fast a quench leaves far more dangling bonds than a real film has, and the composition may really crystallise or unmix. VASP then calculated the cells in r²SCAN+rVV10 at one k-point, without spin. A cell counts as relaxed if no force is over 0.15 eV/Å. A learned potential proposes how the ions follow a strain or a field, and directions in which it slides are pinned. That can leave one cell's modulus a fifth too high. The moduli are Voigt's averages, an upper bound. Neighbours are counted within 0.4 Å of the sum of their covalent radii but not across four-membered rings, and their means are over the atoms other than hydrogen. The mean bond length averages each kind of bond's median, and leaves out bonds to hydrogen. The formation energy is from the elements' crystals and molecules, whose runs had their own cutoff and k-meshes, with no correction. The electrons' responses are plain r²SCAN's. The spectrum is of independent electrons on a finer mesh, with the empty bands raised by HSE06's shift. The index is at 633 nm, from ε∞ in a finite field, with that spectrum's dispersion. A defect's absorption can pull a cell's index below √ε∞.", "check_against_measurements": {"summary": "Against measurements on deposited films, at their measured densities, this method's mean error, and its root-mean-square error in a change, were: Young's modulus 15% high and 31% (9 cases, and 4 with no value); index 31% high and 76% (10 cases, and 7 with no value); dielectric constant κ 4% low and 23% (13 cases, and 1 with no value). Over amorphous materials of all sorts, they were 1% high and 2% for 50 bond lengths, and 1% high and 13% for 53 coordination numbers. The index did no better than predicting no change. No formation energy or thermal conductivity was compared.", "properties": {"Young's modulus": {"bar": "missed, with an error in a change of 31%, against a bar of 22% and 143% for predicting no change", "least_change_taken_as_resolved": "37%"}, "dielectric constant κ": {"bar": "missed, with an error in a change of 23%, against a bar of 15% and 40% for predicting no change", "least_change_taken_as_resolved": "27%"}, "mean bond length": {"bar": "missed, with an error in a change of 2.7% among films, against a bar of 2% and 22% for predicting no change", "least_change_taken_as_resolved": "4%"}, "mean coordination number": {"bar": "missed, with an error in a change of 13% (15% among films), against a bar of 10% and 69% for predicting no change", "least_change_taken_as_resolved": "17%"}}, "failed": {"refractive index": "an error in a change of 76%, against a bar of 3.5% and 18% for predicting no change"}}, "atoms_in_the_cell": {"H": 41, "N": 41, "Si": 46}, "density_g_per_cm3": 2.284, "youngs_modulus_gpa": 113.959, "mean_coordination": 3.552, "mean_bond_length_angstrom": 1.791, "formation_energy_ev_per_atom": -0.599, "pressure_gpa": 1.11, "bulk_modulus_gpa": 77.861, "shear_modulus_gpa": 45.364, "failures": [], "structure_from_the_learned_potential": {"cubic_cell_side_angstrom": 11.152, "positions_angstrom": {"H": [[0.966, 5.957, 4.411], [10.592, 8.468, 7.906], [6.225, 3.507, 3.348], [7.245, 3.927, 1.317], [0.451, 7.839, 2.984], [5.319, 4.391, 0.313], [1.015, 9.395, 0.685], [10.355, 8.78, 10.74], [7.288, 3.528, 7.433], [7.785, 1.789, 2.239], [7.413, 5.918, 9.58], [0.395, 4.629, 9.614], [6.116, 0.919, 1.518], [2.059, 9.604, 2.823], [0.051, 3.977, 4.729], [4.396, 10.811, 3.86], [10.569, 9.714, 2.016], [9.808, 4.596, 10.085], [10.712, 1.924, 5.091], [6.149, 5.493, 7.279], [6.094, 5.357, 1.785], [8.546, 1.393, 4.504], [3.921, 1.934, 1.654], [6.259, 2.327, 11.106], [0.737, 3.159, 2.949], [1.261, 2.744, 6.557], [3.353, 5.329, 4.355], [3.722, 5.15, 1.43], [11.113, 6.259, 0.867], [8.585, 5.424, 7.794], [5.787, 3.736, 9.232], [6.297, 1.083, 3.644], [9.79, 7.429, 1.794], [1.835, 5.057, 0.18], [2.77, 0.506, 5.413], [1.597, 0.976, 3.471], [9.492, 7.11, 9.235], [3.412, 4.87, 6.719], [10.569, 10.214, 4.059], [7.346, 3.59, 5.462], [10.584, 5.544, 2.93]], "N": [[4.668, 7.051, 2.951], [3.969, 5.506, 9.391], [11.057, 0.615, 7.263], [11.117, 6.007, 7.405], [10.444, 0.177, 11.137], [5.083, 7.07, 0.17], [5.797, 1.381, 8.695], [8.125, 10.347, 1.923], [6.748, 9.78, 4.52], [5.515, 9.681, 0.812], [8.819, 8.19, 4.061], [3.746, 0.274, 10.737], [3.008, 0.89, 8.006], [8.883, 3.723, 3.308], [7.435, 8.479, 10.311], [2.369, 7.297, 1.322], [5.361, 0.723, 6.04], [7.059, 5.875, 4.094], [9.915, 3.367, 7.171], [10.276, 1.181, 2.476], [9.302, 10.196, 8.854], [1.147, 7.086, 9.833], [1.957, 7.977, 7.473], [6.728, 10.03, 7.675], [9.351, 5.616, 5.356], [1.121, 1.749, 9.423], [8.197, 1.132, 7.197], [9.049, 9.921, 6.141], [3.467, 8.656, 9.857], [1.002, 10.021, 9.225], [5.359, 7.778, 8.391], [2.594, 7.895, 4.687], [3.515, 2.857, 10.34], [3.942, 9.678, 6.786], [7.354, 7.588, 6.32], [8.347, 2.575, 9.57], [0.006, 8.131, 5.466], [7.268, 0.054, 10.487], [1.47, 1.7, 0.93], [7.183, 7.731, 1.963], [4.521, 7.097, 5.954]], "Si": [[5.698, 0.024, 4.45], [3.146, 1.694, 0.427], [9.755, 5.101, 6.974], [10.162, 4.769, 4.09], [1.295, 6.424, 0.28], [1.014, 7.433, 4.279], [5.0, 9.48, 8.182], [8.662, 4.299, 1.484], [9.836, 10.891, 1.561], [2.211, 9.05, 1.47], [7.707, 9.927, 9.406], [4.718, 4.124, 10.168], [0.79, 1.753, 2.517], [3.924, 6.599, 1.448], [3.844, 6.722, 4.422], [0.286, 7.661, 7.054], [3.878, 9.789, 0.13], [4.433, 0.356, 9.165], [8.694, 6.64, 1.229], [9.977, 9.192, 4.911], [1.901, 8.5, 9.139], [2.574, 2.599, 8.915], [0.177, 1.707, 10.89], [4.432, 7.14, 9.696], [8.185, 6.832, 4.997], [1.233, 0.375, 8.412], [2.922, 4.798, 8.111], [8.899, 1.922, 3.178], [7.292, 4.156, 4.124], [10.579, 10.03, 10.017], [3.724, 0.208, 6.478], [9.532, 3.272, 10.685], [3.191, 8.214, 6.282], [5.871, 6.899, 6.979], [6.742, 10.897, 0.942], [6.235, 6.447, 2.727], [7.444, 9.3, 6.129], [6.306, 8.234, 0.473], [8.327, 6.961, 10.108], [11.038, 2.207, 6.499], [0.963, 5.674, 8.767], [9.467, 11.043, 7.359], [6.941, 1.678, 9.993], [8.446, 2.731, 7.848], [6.531, 0.664, 7.316], [7.691, 9.126, 3.133]]}}, "structure_relaxed_by_dft": {"cubic_cell_side_angstrom": 11.152, "positions_angstrom": {"H": [[0.861, 5.743, 4.49], [10.574, 8.443, 7.905], [6.216, 3.541, 3.148], [7.288, 3.986, 1.179], [0.332, 7.597, 3.0], [5.39, 4.363, 0.283], [1.379, 9.695, 2.373], [10.316, 8.669, 10.59], [7.203, 3.505, 7.322], [7.824, 1.767, 2.118], [7.345, 5.917, 9.885], [0.423, 4.669, 9.842], [6.02, 0.935, 1.686], [3.637, 9.198, 3.027], [11.116, 3.813, 4.693], [4.488, 11.135, 3.582], [10.52, 9.599, 1.972], [9.843, 4.342, 9.908], [10.69, 1.82, 5.085], [6.041, 5.533, 7.176], [6.417, 5.491, 1.635], [8.606, 1.367, 4.431], [3.911, 1.828, 1.593], [6.119, 2.325, 11.012], [0.833, 2.992, 3.061], [1.177, 2.722, 6.586], [3.457, 5.116, 4.817], [3.513, 5.067, 1.092], [0.389, 8.235, 0.84], [8.532, 5.375, 7.786], [5.706, 3.721, 9.137], [6.491, 1.272, 3.705], [9.274, 7.171, 1.932], [1.424, 5.441, 0.515], [2.734, 1.323, 5.34], [1.648, 0.731, 3.335], [9.124, 7.21, 8.985], [3.379, 4.953, 6.792], [10.669, 10.129, 4.065], [7.344, 3.438, 5.296], [10.614, 5.492, 2.934]], "N": [[4.585, 6.506, 3.018], [3.975, 5.542, 9.413], [10.936, 0.592, 7.312], [11.103, 5.956, 7.517], [10.499, 0.051, 11.108], [5.07, 7.06, 0.253], [5.777, 1.214, 8.649], [8.123, 10.369, 1.965], [6.741, 9.922, 4.405], [5.502, 9.745, 0.669], [8.79, 8.21, 4.066], [3.665, 0.245, 10.607], [2.984, 0.931, 7.937], [8.903, 3.677, 3.171], [7.623, 8.408, 10.732], [2.439, 7.377, 1.48], [5.249, 0.929, 5.902], [7.148, 5.796, 4.04], [9.846, 3.331, 7.138], [10.308, 1.118, 2.401], [9.14, 10.175, 8.893], [1.112, 7.152, 9.863], [1.989, 7.932, 7.474], [6.487, 10.073, 7.098], [9.371, 5.574, 5.359], [1.126, 1.723, 9.376], [8.113, 1.106, 7.099], [9.041, 9.876, 6.107], [3.43, 8.625, 9.96], [0.98, 10.001, 9.166], [5.461, 7.783, 8.47], [2.494, 7.615, 4.669], [3.495, 2.879, 10.315], [3.29, 10.003, 6.186], [7.308, 7.593, 6.209], [8.263, 2.505, 9.47], [11.112, 7.996, 5.489], [7.421, 0.185, 10.72], [1.452, 1.69, 0.867], [6.81, 7.941, 2.251], [4.514, 7.311, 5.944]], "Si": [[5.724, 0.204, 4.364], [3.13, 1.665, 0.347], [9.739, 5.077, 6.997], [10.146, 4.708, 4.076], [1.01, 6.896, 0.489], [0.916, 7.218, 4.295], [5.724, 9.51, 8.529], [8.739, 4.22, 1.313], [9.822, 10.803, 1.526], [2.638, 9.051, 1.952], [7.627, 9.874, 9.766], [4.719, 4.137, 10.156], [0.837, 1.628, 2.487], [3.856, 6.451, 1.447], [3.822, 6.531, 4.556], [0.305, 7.61, 7.097], [3.821, 9.798, 0.122], [4.343, 0.225, 9.008], [9.755, 6.259, 0.868], [9.998, 9.138, 4.92], [1.921, 8.493, 9.129], [2.57, 2.584, 8.879], [0.174, 1.598, 10.835], [4.462, 7.177, 9.765], [8.195, 6.803, 4.963], [1.205, 0.346, 8.344], [2.892, 4.861, 8.177], [8.925, 1.859, 3.084], [7.296, 4.091, 3.987], [10.531, 9.946, 9.923], [3.556, 0.452, 6.206], [9.5, 3.074, 10.586], [3.086, 8.384, 6.141], [5.84, 6.983, 6.964], [6.701, 10.961, 1.049], [6.252, 6.419, 2.737], [7.393, 9.313, 5.915], [6.279, 8.227, 0.656], [8.403, 6.919, 10.24], [10.96, 2.151, 6.499], [0.933, 5.701, 8.938], [9.322, 10.98, 7.371], [6.872, 1.613, 9.965], [8.351, 2.693, 7.757], [6.428, 0.646, 7.13], [7.642, 9.14, 3.129]]}}, "run_times": ["melt and quenches on learned NEPs in LAMMPS, and an anneal on PET-MAD-S 1.6, 6 runs (128 to 129 atoms): 7,130 to 8,171 s each on 4 vCPUs (AMD EPYC).", "r²SCAN+rVV10 relaxation in VASP, 6 runs (128 to 129 atoms): 760 to 2,129 s each on 16 vCPUs (AMD EPYC, Intel Xeon).", "r²SCAN response to a field in VASP, 4 runs (128 atoms): 814 to 1,475 s each on 16 vCPUs (AMD EPYC).", "r²SCAN+rVV10 force constants in VASP, 4 runs (128 atoms): 563 to 877 s each on 16 vCPUs (AMD EPYC, Intel Xeon).", "r²SCAN+rVV10 elastic constants in VASP, 6 runs (128 to 129 atoms): 1,224 to 1,496 s each on 16 vCPUs (AMD EPYC).", "HSE06 levels in VASP, 4 runs (128 atoms): 117 to 167 s each on 16 vCPUs (AMD EPYC).", "r²SCAN optical spectrum in VASP, 4 runs (128 atoms): 359 to 694 s each on 16 vCPUs (AMD EPYC, Intel Xeon)."]}